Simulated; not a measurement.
{"formula": "C3H6BrLiN2", "space_group": "P2_1/c", "property": "band gap", "method": {"name": "HSE06, without phonons or spin–orbit coupling, but for the values that name the coupling", "program": "dft"}, "notes": ["HSE06's band edges were sought on its k-mesh, at points where the ground state's bands lie at or near their edges, and where its own levels pointed to a narrower gap. So a place that symmetry doesn't fix is usually taken from those bands, and is only rough.", "Coordinates of k are in the reciprocal axes of the conventional cell."], "values": {"band_gap_eV": 5.82, "gap_type": "indirect", "valence_top_at": "near k = (0.48, 0, 0.17)", "conduction_bottom_at": "near k = (0.04, 0, 0.12)", "least_direct_gap_eV": 5.9, "least_direct_gap_at": "near k = (0.04, 0, 0.12)", "band_gap_with_spin_orbit_eV": 5.81}, "structure": {"cell": {"a": 4.132, "b": 17.246, "c": 8.595, "beta": 99.01}, "sites": [["Li", "4e", 0.2353, 0.061, 0.4328], ["C", "4e", 0.0141, 0.1331, 0.0062], ["C", "4e", 0.0771, 0.2354, 0.4198], ["C", "4e", 0.2937, 0.6846, 0.7485], ["N", "4e", 0.0804, 0.6991, 0.5986], ["N", "4e", 0.2093, 0.1755, 0.4339], ["H", "4e", 0.2058, 0.607, 0.4608], ["H", "4e", 0.1715, 0.6473, 0.8242], ["H", "4e", 0.1424, 0.0894, 0.9466], ["H", "4e", 0.1707, 0.1529, 0.1125], ["H", "4e", 0.358, 0.7397, 0.807], ["H", "4e", 0.5151, 0.6554, 0.7255], ["Br", "4e", 0.3112, 0.5078, 0.1977]], "relaxed_in": "r²SCAN+rVV10", "starting_structure": "a measured one from the Crystallography Open Database"}, "ground_state": {"method": "r²SCAN+rVV10", "program": "dft", "energy_above_hull_meV_per_atom": 216, "band_gap_eV": 4.79, "magnetic_order": "none"}, "notes_on_the_results": {"notes": ["The gap with spin–orbit coupling is HSE06's, less the 0.01 eV that the coupling takes from the gap in r²SCAN on this structure.", "The remaining notes are on the crystal's structure and ground state.", "Its volume ends 7% smaller than in the measured structure from which it began. The calculation leaves out thermal and zero-point expansion."], "on_the_method": {"known_error": "In our tests on ten ionic halides to which it gave 4 to 6 eV, HSE06 was 1.1 to 2.6 eV narrower than the measured band gap."}}, "run_times": {"this_property": ["HSE06 single point with band energies (52 atoms, 10 k-points, bands at 9 k-points): 26 s on 16 vCPUs (AMD EPYC).", "r²SCAN single point, 2 runs (52 atoms): 8 s (20 k-points) and 15 s (72 k-points) on 16 vCPUs (AMD EPYC).", "r²SCAN single point with band energies, 3 runs (52 atoms, 20 k-points): from 9 s (bands at 20 k-points) to 22 s (bands at 22 k-points) on 16 vCPUs (AMD EPYC), summing to 41 s.", "r²SCAN+SOC single point with band energies (52 atoms, 20 k-points, with a search for the band edges over many further k-points): 24 s on 16 vCPUs (AMD EPYC).", "Together these used 30 vCPU-minutes.", "Of these, the runs added for a study of the band edges with spin–orbit coupling (methods run: r²SCAN, r²SCAN+SOC) used 23 vCPU-minutes.", "A calculation may also rest on runs that weren't added for it."]}}